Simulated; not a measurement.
{"formula": "SrSnO3", "space_group": "I4/mcm", "property": "band gap under pressure", "method": {"name": "r²SCAN, from cells of slightly less and more volume with the shape and atoms relaxed, at 0 K", "program": "dft", "known_error": "In our tests of r²SCAN on nine mostly stiff crystals without moments, the gap's dE/d ln V was on average 1.0 eV from the measured one and its dE/dP 7 meV per GPa, though a soft crystal's error per GPa can be many times that."}, "notes": ["The slopes leave out spin–orbit coupling, which can change them.", "The remaining notes are on the crystal's structure and ground state.", "A real form can lie above another if it is made at high pressure or temperature. DFT can also misrank two forms, as r²SCAN puts rutile above anatase, and hcp Co above bcc.", "The gap in r²SCAN is typically 20 to 30% too narrow, by our tests."], "caution": "Some of these results are doubtful; see the notes after them.", "values": {"gap_slope_with_pressure_meV_per_GPa": 73.4, "gap_slope_with_log_volume_eV": -11.9, "least_direct_gap_slope_with_log_volume_eV": -12.2, "hydrostatic_bulk_modulus_GPa": 162}, "structure": {"cell": {"a": 5.675, "c": 8.225}, "sites": [["Sr", "4b", 0, 0.5, 0.25], ["Sn", "4c", 0, 0, 0], ["O", "4a", 0, 0, 0.25], ["O", "8h", 0.1978, 0.6978, 0]], "relaxed_in": "r²SCAN", "starting_structure": "a calculated one from the Materials Project"}, "ground_state": {"method": "r²SCAN", "program": "dft", "energy_above_hull_meV_per_atom": 7, "band_gap_eV": 2.55, "band_gap_with_spin_orbit_eV": 2.56, "magnetic_order": "none"}, "notes_on_the_results": {"notes": ["With 2% less and more volume (steps of 0.02 in ln V), and the shape and atoms relaxed, the pressure changes by +3.38 and −3.08 GPa, which is a bulk modulus of 162 GPa. Each 1% of volume changes a by 0.37% and c by 0.27%.", "The r²SCAN gap changes by +237 meV when squeezed and by −237 meV when stretched, so dE/d ln V is −11.86 eV and dE/dP is 73.4 meV per GPa.", "The least direct gap changes by +248 meV when squeezed and by −240 meV when stretched, so its dE/d ln V is −12.19 eV and its dE/dP is 75.5 meV per GPa.", "Its elastic constants didn't settle whether the structure is mechanically stable, and these results are for it with its symmetry kept.", "The remaining notes are on the crystal's structure and ground state.", "The crystal lies 7 meV per atom above another structure of this formula, a measured one (COD 9014162) in space group Pnma."]}, "run_times": {"this_property": ["r²SCAN relaxation in a fixed cell, 5 runs (10 atoms, 7×7×7 k-mesh): from 3 s to 9 s (both of those: 1 step) on 16 vCPUs, summing to 28 s.", "r²SCAN single point with band energies, 3 runs (10 atoms, 75 k-points, bands at 38 k-points): 6 to 7 s each on 4 vCPUs (Intel Xeon), summing to 20 s.", "Together these used 8.8 vCPU-minutes."]}}